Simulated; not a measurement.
{"formula": "CuNi2S4", "space_group": "Fd-3m", "property": "relaxed structure and formation energy", "method": {"name": "r²SCAN", "program": "dft", "known_error": "On magnetic metals in our tests, it missed measured formation enthalpies by 0.08 eV per atom and volumes by 2% on average. Its competing phases and elements may have used any of our builds. Put on one zero, their energies agreed within 0.13 meV per atom in nine of ten, but about one magnetic run in fifty ended in another state."}, "notes": ["A learned potential took the relaxation's first steps, and DFT finished it. No distortion of lower symmetry was looked for, except any that an order of spins or orbitals brings, so the crystal may be unstable against one.", "The hull is built from a list of measured and predicted phases of these elements, in the same method. Most of those were relaxed by a learned potential and then loosely by DFT, which in a few left the potential's cell as it was.", "In our tests the cohesive energies of 22 transition metals missed by 0.4 eV per atom on average, and a compound carries its elements' errors in proportion.", "The states at the Fermi level are averaged over about 0.1 eV.", "The formation energy is relative to fcc Cu, ferromagnetic fcc Ni and orthorhombic S₈.", "Without a U, r²SCAN can turn an insulating sulfide or selenide with moments into a metal, as r²SCAN did GaV₄S₈ in our tests, though most such metals had no gap in HSE06 either.", "r²SCAN can give a metal moments that are too large, or that the real one lacks, and can choose the wrong order."], "caution": "Some of these results are doubtful; see the notes after them.", "structure": {"origin_choice": 2, "cell": {"a": 9.545}, "sites": [["Cu", "8a", 0.125, 0.125, 0.125], ["Ni", "16d", 0.5, 0.5, 0.5], ["S", "32e", 0.2609, 0.2609, 0.2609]], "relaxed_in": "r²SCAN", "before_relaxation": {"source": "a guess, made by putting other elements into another crystal's structure, and relaxing or resizing it with learned potentials", "space_group": "Fd-3m", "origin_choice": 2, "cell": {"a": 9.563}, "sites": [["Cu", "8a", 0.125, 0.125, 0.125], ["Ni", "16d", 0.5, 0.5, 0.5], ["S", "32e", 0.2611, 0.2611, 0.2611]]}}, "values": {"formation_energy_eV_per_atom": -0.431, "energy_above_hull_meV_per_atom": 0, "cohesive_energy_eV_per_atom": 4.01, "band_gap_eV": 0.0, "states_at_fermi_level_per_eV_per_atom": 0.41, "unenhanced_sommerfeld_coefficient_mJ_per_K2_per_mol_of_atoms": 0.96, "density_g_per_cm3": 4.72, "volume_Å3_per_atom": 15.53, "magnetic_order": "ferromagnetic", "kind_of_order_is_decided_in_this_method": true, "net_moment_μB_per_formula_unit": 1.0, "dimensions_of_bonding": 3, "is_polar": false, "nearest_neighbours_Å": {"Cu–S": 2.25, "Ni–S": 2.29}, "neighbours": {"Cu": "4 S at 2.25 Å [CuS₄ tetrahedron]", "Ni": "6 S at 2.29 Å [NiS₆ octahedron, angles 85 to 95°]", "S": "1 Cu at 2.25 Å and 3 Ni at 2.29 Å"}, "shortest_distances_of_other_pairs_Å": {"Ni–Ni": 3.37, "Cu–Ni": 3.96}, "lowest_mixture_of_other_formulas": [{"formula": "CuNi5S8", "space_group": "F-43m", "share_of_atoms": 0.667, "formation_energy_eV_per_atom": -0.454, "structure_is_from": "Alexandria"}, {"formula": "CuS", "space_group": "R-3m", "share_of_atoms": 0.191, "formation_energy_eV_per_atom": -0.293, "structure_is_from": "our own calculations"}, {"formula": "NiS2", "space_group": "Pa-3", "share_of_atoms": 0.143, "formation_energy_eV_per_atom": -0.429, "structure_is_from": "the Materials Project"}], "energy_above_that_mixture_meV_per_atom": -12}, "measured": ["Measured: density 4.76 g/cm³ (fletcherite)."], "notes_on_the_results": {"notes": ["Through its 4 S, Cu shares corners with 12 Ni. Through its 6 S, Ni shares edges with 6 Ni, and corners with 6 Cu.", "The CuS in the mixture lies 8 meV per atom below a measured form, which is in space group P6_3/mmc (COD 9009723).", "Learned potentials relaxed some other structures of this formula and put them higher, and DFT didn't calculate them, so one may still be lower. The nearest is in space group Cmmm, and is estimated to lie about 20 meV per atom higher.", "The relaxed crystal is itself among the listed phases, one built by analogy with a form of CuCo₂S₄.", "The Ni ions lie on a symmetry axis and, by a rough count from the net moment, may have their d level partly filled, and no run started from a Jahn–Teller distortion that alternates from ion to ion. So r²SCAN could have missed a gap that needs such a distortion, or an order of the orbitals or charges."]}, "run_times": {"relaxation_and_ground_state": ["The learned potential PET-OMat, first guess at the structure, which DFT may not use (14 atoms): 13 s on 4 vCPUs (AMD EPYC).", "r²SCAN single point, 4 runs (14 atoms): from 8 s (6×6×6 k-mesh, light settings) to 23 s (432 k-points, spin-polarised) on 4 vCPUs (AMD EPYC), summing to 58 s.", "r²SCAN single point, 4 runs (spin-polarised): from 12 s (14 atoms, 6×6×6 k-mesh, light settings) to 31 s (28 atoms, 108 k-points, light settings) on 16 vCPUs (AMD EPYC), summing to 90 s.", "r²SCAN relaxation, 2 runs (14 atoms, 6×6×6 k-mesh, spin-polarised, 5 steps): 10 to 30 s each on 16 vCPUs (AMD EPYC).", "r²SCAN single point (28 atoms, 108 k-points, spin-polarised, light settings): 80 s on 16 vCPUs (AMD EPYC).", "r²SCAN single point with band energies, 3 runs (14 atoms, 432 k-points, spin-polarised): from 11 s (bands at 25 k-points) to 15 s (bands at 14 k-points) on 16 vCPUs (AMD EPYC), summing to 41 s.", "Together these used 72 vCPU-minutes."]}}